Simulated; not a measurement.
{"formula": "CaMnNiGe2", "space_group": "I-4m2", "property": "plasma frequency and Fermi velocity", "method": {"name": "r²SCAN", "program": "The DFT code and BoltzTraP2 26.3.1", "known_error": "In our tests on 28 metals, its plasma frequencies missed the measured ones by 13% in the median and were mostly too high, most of all in the magnets Fe and FeSn, at 1.7 and 2.6 times the measured."}, "notes": ["BoltzTraP2 interpolated the bands from 314 irreducible k-points. The sums over the Fermi surface are at 300 K, without spin–orbit coupling, averaged over magnetic domains. The plasma frequency is Drude's, unscreened. All electrons are taken to have one mean free path λ, which isn't calculated. Correlations that make electrons heavier are left out.", "These are the figures of the magnetic order that is given, and can change much with that order.", "The remaining notes are on the crystal's structure and ground state.", "r²SCAN can give a metal moments that are too large, or that the real one lacks, and can choose the wrong order."], "caution": "The crystal's structure or ground state is in some doubt; see the notes after the results.", "values": {"plasma_frequency_eV": 2.32, "rms_fermi_velocity_1e5_m_per_s": 3.03, "resistivity_times_mean_free_path_1e-16_ohm_m2": 29.4, "lowest_plasma_frequency_eV": 2.03, "highest_plasma_frequency_eV": 2.45, "resistivity_times_mean_free_path_along_best_axis_1e-16_ohm_m2": 26.2, "resistivity_times_mean_free_path_along_worst_axis_1e-16_ohm_m2": 38.9}, "structure": {"cell": {"a": 4.029, "c": 10.642}, "sites": [["Ca", "2a", 0, 0, 0], ["Mn", "2c", 0, 0.5, 0.25], ["Ni", "2d", 0, 0.5, 0.75], ["Ge", "4e", 0, 0, 0.3803]], "relaxed_in": "r²SCAN", "starting_structure": "a calculated one from the Alexandria database"}, "ground_state": {"method": "r²SCAN", "program": "dft", "energy_above_hull_meV_per_atom": 28, "magnetic_order": "antiferromagnetic"}, "notes_on_the_results": {"notes": ["The plasma frequency is 2.45 eV in the ab plane and 2.03 along c, with a root mean square of 2.32. On their own k-mesh, these sums have 0.39 states per eV and atom at the Fermi level.", "The resistivity times λ is 26.2 × 10⁻¹⁶ Ω m² in the ab plane and 38.9 along c, with a harmonic mean of 29.4.", "The remaining notes are on the crystal's structure and ground state.", "In its magnetic order, a distortion strains the crystal by up to 0.5% and shifts atoms by up to 0.01 Å, which is averaged out in the structure that is given."]}, "run_times": {"this_property": ["r²SCAN single point with band energies, 3 runs (10 atoms, 525 k-points, spin-polarised): from 47 s (bands at 134 k-points) to 79 s (bands at 320 k-points) on 16 vCPUs (AMD EPYC), summing to 3.4 min.", "BoltzTraP2, band interpolation and Boltzmann transport, 2 runs (10 atoms, 10 bands): 4 s (314 irreducible k-points) and 5 s (134 irreducible k-points) on 4 vCPUs (Intel Xeon).", "Together these used 54 vCPU-minutes."]}}